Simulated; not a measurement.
{"formula": "Cs2Sc2PaS6", "space_group": "C2/m", "property": "magnetic ground state among collinear orders", "method": {"name": "r²SCAN+rVV10", "program": "dft", "known_error": "On compounds of Ce, Yb and the actinides in our tests, it told rightly whether a magnet has a net moment or is an antiferromagnet in 29 of 41, and gave moments to 30 of 43 that have no magnetic order. Its competing phases and elements may have used any of our builds. Put on one zero, their energies agreed within 0.13 meV per atom in nine of ten, but about one magnetic run in fifty ended in another state."}, "notes": ["The moments are spins alone, and a site's is that within a sphere whose radius is about 0.4 of its atom's shortest bond.", "The values with spin–orbit coupling rest on a further run, with no atom moved and the spins started along c. All the others leave it out.", "Few compounds of Pa have been made, so a missing competing phase is likelier than usual.", "A partly filled 5f shell has several states in r²SCAN, and a calculation can end in one that is up to 0.1 eV per atom above the lowest, with another gap and another ranking of the magnetic orders.", "The moments on protactinium are the spins alone, without the orbital moment, which opposes the spin and is usually as large or larger. The real moments on protactinium, and their order, may be quite different, or they may vanish.", "r²SCAN puts the filled 5f levels of protactinium too high and the empty ones too low, so the real gap may be much wider than r²SCAN's.", "The ground state's two gaps alone don't show whether spin–orbit coupling has inverted the bands.", "With spin–orbit coupling a gap in r²SCAN+rVV10 is usually too narrow, unless the bands are inverted, so it needn't be nearer the real one than the gap without."], "caution": "Some of these results are doubtful; see the notes after them.", "values": {"magnetic_order": "ferromagnetic", "kind_of_order_is_decided_in_this_method": false, "net_moment_μB_per_formula_unit": 1.0, "magnetisation_T": 0.037, "site_moments_μB": {"Pa": 0.88}, "with_spin_orbit": {"sizes_of_spin_moments_μB": {"Pa": 0.78}, "net_spin_moment_μB_per_formula_unit": 0.93}, "without_it_on_the_same_k_points": {"sizes_of_spin_moments_μB": {"Pa": 0.88}, "net_spin_moment_μB_per_formula_unit": 1.0}, "list_of_orders": [{"order": "parallel spins", "energy_meV_per_magnetic_atom": 0}, {"order": "spins opposed in none of the Pa–Pa pairs at 6.69 Å, none at 6.72 Å and all at 8.45 Å", "energy_meV_per_magnetic_atom": 0.0}, {"order": "spins opposed in all of the Pa–Pa pairs at 6.69 Å, half at 6.72 Å and none at 8.45 Å", "energy_meV_per_magnetic_atom": 5.1}, {"order": "spins opposed in all of the Pa–Pa pairs at 6.69 Å, half at 6.72 Å and half at 8.45 Å", "energy_meV_per_magnetic_atom": 5.1}]}, "structure": {"cell": {"a": 6.692, "b": 11.657, "c": 8.448, "beta": 105.24}, "sites": [["Cs", "4g", 0, 0.1659, 0], ["Sc", "4h", 0, 0.3334, 0.5], ["Pa", "2c", 0, 0, 0.5], ["S", "4i", 0.2887, 0, 0.3246], ["S", "8j", 0.2302, 0.1727, 0.6743]], "relaxed_in": "r²SCAN+rVV10", "starting_structure": "a calculated one from the Alexandria database"}, "ground_state": {"method": "r²SCAN+rVV10", "program": "dft", "energy_above_hull_meV_per_atom": 9}, "notes_on_the_results": {"notes": ["By their coarse meshes of k-points, the list's energies can be several meV off.", "The magnetic order is undecided, since the lowest states are too close to rank with confidence. One of them has opposed spins and no net moment, and the values are for another.", "This is the lowest state found from eight collinear starts. The list's distances and energies, per Pa, are from rougher runs with fewer k-points, on the structure relaxed from parallel spins. With the full k-points, and relaxed only where that promised a gain, the best other state lies 0.1 meV per Pa higher. The list leaves out further states, from +5.2 up."]}}